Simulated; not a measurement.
{"formula": "SrRh1.5Ir0.5", "space_group": "Fd-3m", "property": "random alloy", "of": {"alloy": "Sr(Rh1-xIrx)2", "x": 0.25}, "method": {"name": "r²SCAN on a special quasirandom cell of 48 atoms, at 0 K and without the entropy of mixing", "program": "The DFT code, and icet 4.0 for the arrangement", "known_error": "We have no test on such alloys, and in our tests on eight alloys of two metals, the mixing energy missed the measured or fitted one by 17 meV per atom on average, and by 48 in Cu–Au."}, "notes": ["In our tests on metals, r²SCAN made strong magnets' moments 14% too large on average, and gave moments to many that have no magnetic order, which can also shift a mixing energy.", "The distances are means over each shared site's 6 nearest atoms.", "The formation energy is relative to fcc Sr (ferromagnetic in r²SCAN, unlike the real metal; the moments lower that metal by about 8 meV per Sr atom), fcc Ir and fcc Rh."], "structure": {"origin_choice": 2, "cell": {"a": 7.696}, "sites": [["Sr", "8a", 0.125, 0.125, 0.125], [{"Rh": 0.75, "Ir": 0.25}, "16d", 0.5, 0.5, 0.5]], "relaxed_in": "r²SCAN", "starting_structure": "one between the relaxed SrRh2 and SrIr2, both begun in the structure of SrRh2, which is a measured one from the Crystallography Open Database"}, "values": {"mixing_energy_meV_per_atom": -2.1, "interaction_parameter_eV_per_shared_site": -0.017, "formation_energy_eV_per_atom": -0.292, "net_spin_moment_μB_per_atom": 0.19, "mean_sizes_of_spin_moments_in_atomic_spheres_μB": {"Ir": 0.27, "Rh": 0.31}, "density_g_per_cm3": 9.85, "volume_Å3_per_atom": 18.99, "volume_above_vegards_law_percent": 0.0, "mean_nearest_neighbour_distances_Å": {"Rh–Rh": 2.73, "Rh–Ir": 2.71, "Ir–Ir": 2.69}}, "ground_state": {"method": "r²SCAN", "program": "dft", "energy_above_hull_meV_per_atom": 11}, "notes_on_the_results": {"notes": ["Among measured and predicted phases the hull is of SrRh2 (Fd-3m) and SrIr2 (P4_132), and lies 13 meV per atom below the end members in this structure, from which the mixing energy is taken.", "The mixing energy takes the end members on their usual meshes, and would be −4.7 meV per atom with them on the cell's own k-points. In our tests on small cells of metals, the k-points left errors of up to 4 meV per atom in the mixing energy.", "The cell's spins were started in the ferromagnetic order that was found for SrRh2, but any on Ir as they lie in SrIr2. No other start was tried, so a lower state may exist, and a real alloy's spins may be disordered. The mixing energy is taken from each end member's own lowest state, which for SrIr2 is ferromagnetic.", "Spin–orbit coupling is left out, though it is strong on Ir and Rh, and can change or remove the moments, and with them the order and any gap.", "The structure is the supercell's average, in SrRh2's symmetry, and the atoms lie up to 0.06 Å from its sites. A learned potential took the relaxation's first steps, and DFT finished it.", "Another structure of this formula, one from Alexandria in space group R-3m, lies 4 meV per atom below the crystal, which counts as a tie, and has nearly the same volume."]}, "run_times": {"this_property": ["The learned potential PET-MAD, first guess at the structure, which DFT may not use, 2 runs (6 atoms): 11 s each on 4 vCPUs (AMD EPYC).", "r²SCAN single point, 11 runs: from 5 s (6 atoms, 7×7×7 k-mesh, light settings) to 26 s (12 atoms, 216 k-points, spin-polarised, light settings) on 4 vCPUs (AMD EPYC), summing to 2.1 min.", "r²SCAN single point (12 atoms, 256 k-points, spin-polarised, light settings): 9 s on 16 vCPUs (AMD EPYC).", "r²SCAN relaxation (6 atoms, 7×7×7 k-mesh, spin-polarised, 4 steps): 11 s on 4 vCPUs (AMD EPYC).", "r²SCAN single point with band energies (6 atoms, 9×9×9 k-mesh, bands at 72 k-points, spin-polarised): 14 s on 4 vCPUs (AMD EPYC).", "r²SCAN single point, 12 runs: from 6 s (6 atoms, 7×7×7 k-mesh, light settings) to 41 s (12 atoms, 216 k-points, spin-polarised, light settings) on 4 vCPUs (Intel Xeon), summing to 3.8 min.", "r²SCAN single point, 2 runs (spin-polarised): 26 s (12 atoms, 256 k-points, light settings) and 11 min (48 atoms, 5×5×5 k-mesh) on 16 vCPUs (Intel Xeon).", "r²SCAN relaxation (6 atoms, 7×7×7 k-mesh, spin-polarised, 4 steps): 23 s on 4 vCPUs (Intel Xeon).", "r²SCAN relaxation (48 atoms, 60 k-points, spin-polarised, 5 steps): 15 min on 16 vCPUs (Intel Xeon).", "r²SCAN single point with band energies (6 atoms, 9×9×9 k-mesh, bands at 72 k-points, spin-polarised): 25 s on 4 vCPUs (Intel Xeon).", "The learned potential PET-OMat, relaxations of the shaken end members, with the choice of their supercell (48 atoms): 26 s on 4 vCPUs (Intel Xeon).", "icet and the learned potential PET-OMat, search for a special quasirandom structure, and its relaxation to start DFT from (48 atoms): 17 s on 4 vCPUs (Intel Xeon).", "Together these used 7.7 vCPU-hours.", "Its runs, timed or not, include those on its pure end members."]}}